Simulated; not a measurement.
{"formula": "BaCaMg2Au4", "space_group": "R-3m", "property": "orbital make-up of the electronic states", "method": {"name": "r²SCAN, with Löwdin's projections of the states", "program": "our DFT code", "known_error": "In our tests on 61 crystals, our DFT code and VASP agreed within 0.05 eV on a centre and 1 point on a share nine times in ten, but another choice of orbitals often changes a share by 10 to 60% of itself, and typically moves a centre by 0.1 eV, or by 0.3 for an early metal's d and 0.7 for a metal's p."}, "notes": ["Our DFT code projects the states on free atoms' orbitals, made orthogonal by Löwdin's method, and our own script averages over energy, so counts and shares are approximate.", "A shell's centre is the mean energy of the middle 80% of its filled states, over all its element's atoms, and its marks are the means around their 10% and 90% points. Its count includes its share of the bonds, so a formally empty shell has one too.", "Energies are from the Fermi level, and states are counted down to −12 eV, or −17 for Ba 5p. A shell may have gaps between its marks, so its centre is a mean and needn't be a level. Weight in a distant band can pull a mark far out, and the centre too.", "Densities of states are of both spins, and are converged to about 5%, except beside narrow peaks and in dips. Those at the Fermi level are averaged over about 0.1 eV, so beside a steep edge they take in its tail.", "The empty d shells of Ba and Ca are projected on for the shares, and not for the counts.", "The d shells of Ba and Ca are wide enough to take in part of the neighbours' states, so their weight at the Fermi level can be too high.", "These states are calculated without spin–orbit coupling, which would split Au 5d and Ba 5p."], "caution": "Some of these results are doubtful; see the notes after them.", "structure": {"cell": {"a": 4.684, "c": 31.086}, "sites": [["Ba", "3a", 0, 0, 0], ["Ca", "3b", 0, 0, 0.5], ["Mg", "6c", 0, 0, 0.2412], ["Au", "6c", 0, 0, 0.1105], ["Au", "6c", 0, 0, 0.4036]], "relaxed_in": "r²SCAN", "starting_structure": "a calculated one from the Alexandria database"}, "values": {"filled_shells": {"Ba 5p": {"electrons_per_atom": 6.0, "centre_eV": -14.01, "lower_mark_eV": -14.1, "upper_mark_eV": -13.9}, "Au 5d": {"electrons_per_atom": 9.8, "centre_eV": -4.82, "lower_mark_eV": -5.8, "upper_mark_eV": -3.8}}, "states_at_the_fermi_level_per_eV_per_atom": 0.45, "mean_states_per_eV_per_atom_in_ranges_from_the_fermi_level": {"−1.5 to 0 eV": 0.31, "−0.3 to 0 eV": 0.4, "0 to 0.3 eV": 0.48, "0 to 1.5 eV": 0.56}, "shares_at_the_fermi_level_percent": {"Ba 5d": 22, "Ca 3d": 10, "Au 5d": 5, "the rest": 63}, "states_at_the_fermi_level_per_eV_per_atom_of_its_element": {"Ba 5d": 0.79, "Ca 3d": 0.38, "Au 5d": 0.041}}, "ground_state": {"method": "r²SCAN", "program": "our DFT code", "energy_above_hull_meV_per_atom": 31, "magnetic_order": "none"}, "notes_on_the_results": {"notes": ["Within 1.5 eV of the Fermi level the density of states, per eV and atom and averaged over about 0.1 eV, is highest (0.67) at +0.70 eV. Within 1.5 eV of the Fermi level it is lowest (0.23) at −0.80 eV.", "The rest of the states lies in shells that aren't named, such as most elements' outer s, or in no orbital, as between the atoms. At the Fermi level it is so large that the named shells are a poor description. Most metals' empty p shells aren't projected on, so their neighbours' counts and shares take in part of that weight."]}, "run_times": {"this_property": ["Our DFT code, r²SCAN single point with density of states, 2 runs (8 atoms, 9×9×9 k-mesh, 16×16×16 k-mesh for the density of states): 26 to 30 s each on 16 vCPUs (AMD EPYC).", "Of these, the runs added for the analysis of the shells (methods run: r²SCAN) used 6.9 vCPU-minutes.", "Of these, the runs added for the analysis of the Fermi level (methods run: r²SCAN) used 8.0 vCPU-minutes.", "A calculation may also rest on runs that weren't added for it."]}}